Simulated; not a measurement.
{"formula": "CeAsS", "space_group": "Pnma", "property": "relaxed structure and formation energy", "method": {"name": "r²SCAN", "program": "dft", "known_error": "On compounds other than oxides and halides in our tests, it missed measured formation enthalpies by 0.06 eV per atom and volumes by 1.6% on average."}, "notes": ["The hull is built from a list of measured and predicted phases of these elements, in the same method. Most of those were relaxed by a learned potential and then loosely by DFT, which in a few left the potential's cell as it was.", "The formation energy is relative to fcc Ce, black As (not its usual form) and orthorhombic S₈.", "r²SCAN leaves the 4f electron of trivalent Ce at the Fermi level, which can make an insulator a metal. A partly filled 4f shell has several states in r²SCAN, and a calculation can end in one that is up to 0.1 eV per atom above the lowest.", "r²SCAN can give a metal moments that are too large, or that the real one lacks, and can choose the wrong order.", "The moment on Ce is the spin alone, without the orbital moment, which opposes the spin and is usually larger."], "caution": "Some of these results are doubtful; see the notes after them.", "values": {"formation_energy_eV_per_atom": -1.828, "energy_above_hull_meV_per_atom": 0, "cohesive_energy_eV_per_atom": 5.09, "band_gap_eV": 0.0, "states_at_fermi_level_per_eV_per_atom": 0.21, "unenhanced_sommerfeld_coefficient_mJ_per_K2_per_mol_of_atoms": 0.49, "density_g_per_cm3": 5.94, "volume_Å3_per_atom": 23.03, "magnetic_order": "antiferromagnetic", "kind_of_order_is_decided_in_this_method": false, "net_moment_μB_per_formula_unit": 0.0, "dimensions_of_bonding": 3, "is_polar": false, "nearest_neighbours_Å": {"As–As": 2.56, "Ce–S": 2.89}, "neighbours": {"Ce": "5 S (2 at 2.89, 2 at 2.90 and 1 at 2.94 Å) and 4 As (1 at 3.13, 2 at 3.27 and 1 at 3.29 Å)", "As": "2 As at 2.56 Å (101° apart) and 4 Ce (1 at 3.13, 2 at 3.27 and 1 at 3.29 Å)", "S": "5 Ce (2 at 2.89, 2 at 2.90 and 1 at 2.94 Å)"}, "shortest_distances_of_other_pairs_Å": {"Ce–Ce": 3.96}, "lowest_mixture_of_other_formulas": [{"formula": "Ce2S3", "space_group": "Pnma", "share_of_atoms": 0.556, "formation_energy_eV_per_atom": -2.422, "structure_is_from": "the Materials Project"}, {"formula": "CeAs", "space_group": "Fm-3m", "share_of_atoms": 0.222, "formation_energy_eV_per_atom": -1.752, "structure_is_from": "the Materials Project"}, {"formula": "As", "share_of_atoms": 0.222}], "energy_above_that_mixture_meV_per_atom": -93}, "structure": {"cell": {"a": 17.456, "b": 3.956, "c": 4.002}, "sites": [["Ce", "4c", 0.146, 0.25, 0.2356], ["As", "4c", 0.0025, 0.25, 0.703], ["S", "4c", 0.3146, 0.25, 0.2351]], "relaxed_in": "r²SCAN", "before_relaxation": {"source": "a calculated one from the Materials Project", "space_group": "Pnma", "cell": {"a": 17.445, "b": 3.952, "c": 4.005}, "sites": [["Ce", "4c", 0.146, 0.25, 0.2374], ["As", "4c", 0.002, 0.25, 0.7039], ["S", "4c", 0.3146, 0.25, 0.2435]]}}, "notes_on_the_results": {"notes": ["DFT reaches this structure both by itself and after a learned potential has taken the relaxation's first steps. No distortion of lower symmetry was looked for, except any that an order of spins or orbitals brings, so the crystal may be unstable against one.", "The states at the Fermi level are averaged over about 0.1 eV. Its bands overlap so little that this average may be what gives it most of them, so they and the Sommerfeld coefficient are only rough.", "Through its 4 As and 5 S, Ce shares faces with 4 Ce, edges with 8 Ce, and corners with 4 Ce.", "Another structure of this formula, one from the Materials Project in space group P4/nmm, lies 6 meV per atom above the crystal.", "The relaxed crystal is itself among the listed phases, one from the Materials Project, and the Materials Project or the COD lists a sample in its space group.", "The magnetic order is undecided, since the states that were compared may fill their orbitals differently.", "Any gap is under 0.05 eV, as the valence and conduction bands touch or nearly do. They are at most 0.01 eV apart."]}, "run_times": {"relaxation_and_ground_state": ["r²SCAN single point, 3 runs (12 atoms): from 35 s (180 k-points, light settings) to 54 s (32 k-points, spin-polarised) on 4 vCPUs (AMD EPYC), summing to 2.4 min.", "r²SCAN single point, 14 runs (spin-polarised): from 31 s (12 atoms, 192 k-points, light settings) to 11 min (12 atoms, 180 k-points, light settings) on 16 vCPUs (AMD EPYC), summing to 30 min.", "r²SCAN relaxation, 5 runs (spin-polarised): from 54 s (12 atoms, 50 k-points, 4 steps) to 8.7 min (24 atoms, 180 k-points, 4 steps) on 16 vCPUs (AMD EPYC), summing to 26 min.", "r²SCAN single point with band energies, 3 runs (24 atoms, 180 k-points, spin-polarised): from 3.7 min (bands at 40 k-points) to 4.9 min (bands at 149 k-points) on 16 vCPUs (AMD EPYC), summing to 13 min.", "Together these used 19 vCPU-hours."]}}